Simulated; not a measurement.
{"formula": "K2Ca2NpO6", "space_group": "C2/m", "property": "magnetic ground state among collinear orders", "method": {"name": "r²SCAN", "program": "dft", "known_error": "On compounds of Ce, Yb and the actinides in our tests, it told rightly whether a magnet has a net moment or is an antiferromagnet in 29 of 41, and gave moments to 30 of 43 that have no magnetic order."}, "notes": ["The moments are spins alone, and a site's is that within a sphere whose radius is about 0.4 of its atom's shortest bond.", "A label such as O1 counts that element's sites, in the structure's order.", "The values with spin–orbit coupling rest on a further run, with no atom moved and the spins started along c. All the others leave it out. A small change in an actinide's spin doesn't show that the coupling matters little.", "A partly filled 5f shell has several states in r²SCAN, and a calculation can end in one that is up to 0.1 eV per atom above the lowest, with another gap and another ranking of the magnetic orders.", "The moments on neptunium are the spins alone, without the orbital moment, which opposes the spin and is usually as large or larger. The real moments on neptunium, and their order, may be quite different, or they may vanish.", "r²SCAN puts the filled 5f levels of neptunium too high and the empty ones too low, so the real gap may be much wider than r²SCAN's, as it was by 1.5 to 2 eV in our tests of three dioxides.", "With spin–orbit coupling a gap in r²SCAN is usually too narrow, so it needn't be nearer the real one than the gap without."], "caution": "Some of these results are doubtful; see the notes after them.", "structure": {"cell": {"a": 5.995, "b": 10.15, "c": 6.559, "beta": 108.5}, "sites": [["K", "4g", 0, 0.1747, 0], ["Ca", "4h", 0, 0.3362, 0.5], ["Np", "2c", 0, 0, 0.5], ["O", "4i", 0.2282, 0, 0.3213], ["O", "8j", 0.2061, 0.1524, 0.6773]], "relaxed_in": "r²SCAN", "starting_structure": "a calculated one from the Alexandria database"}, "values": {"magnetic_order": "ferromagnetic", "kind_of_order_is_decided_in_this_method": false, "net_moment_μB_per_formula_unit": 1.0, "magnetisation_T": 0.062, "site_moments_μB": {"Np": 1.03, "O1": -0.04, "O2": -0.04}, "with_spin_orbit": {"sizes_of_spin_moments_μB": {"Np": 0.95}, "net_spin_moment_μB_per_formula_unit": 0.95}, "without_it_on_the_same_k_points": {"sizes_of_spin_moments_μB": {"Np": 1.03}, "net_spin_moment_μB_per_formula_unit": 1.0}, "list_of_orders": [{"order": "parallel spins", "energy_meV_per_magnetic_atom": 0}, {"order": "spins opposed in none of the Np–Np pairs at 5.89 Å and all at 6.56 Å", "energy_meV_per_magnetic_atom": 0.0}, {"order": "spins opposed in half of the Np–Np pairs at 5.89 Å and none at 6.56 Å", "energy_meV_per_magnetic_atom": 0.3}, {"order": "spins opposed in half of the Np–Np pairs at 5.89 Å and all at 6.56 Å", "energy_meV_per_magnetic_atom": 0.3}, {"order": "spins opposed in all of the Np–Np pairs at 5.89 Å and all at 6.56 Å", "energy_meV_per_magnetic_atom": 0.3}]}, "ground_state": {"method": "r²SCAN", "program": "dft", "energy_above_hull_meV_per_atom": 20}, "notes_on_the_results": {"notes": ["By their coarse meshes of k-points, the list's energies can be several meV off.", "The lowest orders that were compared lie within 1 meV per magnetic atom of each other, so in this method the crystal would order only below about 10 K, if at all, unless other pairs of spins couple more strongly.", "The magnetic order is undecided, since the lowest states are too close to rank with confidence. One of them has opposed spins and no net moment, and the values are for another.", "This is the lowest state found from seven collinear starts. The list's distances and energies, per Np, are from rougher runs with fewer k-points, on the structure relaxed from parallel spins. With the full k-points, and relaxed only where that promised a gain, the best other state lies within 0.1 meV per Np of it. The list leaves out further states, from +0.4 up."]}}